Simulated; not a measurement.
{"formula": "MgCrRh6", "space_group": "P4/mmm", "property": "plasma frequency and Fermi velocity", "method": {"name": "r²SCAN", "program": "The DFT code and BoltzTraP2 26.3.1", "known_error": "In our tests on 28 metals, its plasma frequencies missed the measured ones by 13% in the median and were mostly too high, most of all in the magnets Fe and FeSn, at 1.7 and 2.6 times the measured."}, "notes": ["BoltzTraP2 interpolated the bands from 11034 irreducible k-points. The sums over the Fermi surface are at 300 K, without spin–orbit coupling. The plasma frequency is Drude's, unscreened. All electrons are taken to have one mean free path λ, which isn't calculated. Correlations that make electrons heavier are left out.", "These are the figures of the magnetic order that is given, and can change much with that order.", "The remaining notes are on the crystal's structure and ground state.", "r²SCAN puts the magnetic metals Cr, Fe and Co too low in energy beside many of their compounds, so one that has been made can seem unstable, most of all where that element is among its competing phases.", "r²SCAN can give a metal moments that are too large, or that the real one lacks, and can choose the wrong order."], "values": {"plasma_frequency_eV": 4.42, "rms_fermi_velocity_1e5_m_per_s": 3.25, "resistivity_times_mean_free_path_1e-16_ohm_m2": 9.41, "lowest_plasma_frequency_eV": 3.79, "highest_plasma_frequency_eV": 4.71, "resistivity_times_mean_free_path_along_best_axis_1e-16_ohm_m2": 8.48, "resistivity_times_mean_free_path_along_worst_axis_1e-16_ohm_m2": 12.0}, "structure": {"cell": {"a": 3.808, "c": 7.65}, "sites": [["Mg", "1a", 0, 0, 0], ["Cr", "1b", 0, 0, 0.5], ["Rh", "1c", 0.5, 0.5, 0], ["Rh", "1d", 0.5, 0.5, 0.5], ["Rh", "4i", 0, 0.5, 0.2587]], "relaxed_in": "r²SCAN", "starting_structure": "a calculated one from the Alexandria database"}, "ground_state": {"method": "r²SCAN", "program": "dft", "energy_above_hull_meV_per_atom": 27, "magnetic_order": "antiferromagnetic"}, "notes_on_the_results": {"notes": ["The plasma frequency is 4.71 eV in the ab plane and 3.79 along c, with a root mean square of 4.42. On their own k-mesh, these sums have 0.98 states per eV and atom at the Fermi level.", "The resistivity times λ is 8.48 × 10⁻¹⁶ Ω m² in the ab plane and 12.0 along c, with a harmonic mean of 9.41."]}, "run_times": {"this_property": ["r²SCAN single point with band energies, 63 runs (16 atoms, 392 k-points, spin-polarised): from 22 s (bands at 48 k-points) to 94 s (bands at 320 k-points) on 16 vCPUs (AMD EPYC), summing to 50 min.", "BoltzTraP2, band interpolation and Boltzmann transport, 5 runs (16 atoms, 34 bands): from 5 s (48 irreducible k-points) to 27 s (1,521 irreducible k-points) on 4 vCPUs (Intel Xeon), summing to 56 s.", "BoltzTraP2, band interpolation and Boltzmann transport, 2 runs (16 atoms, 34 bands): 92 s (4,059 irreducible k-points) and 15 min (11,034 irreducible k-points) on 32 vCPUs.", "Together these used 22 vCPU-hours."]}}